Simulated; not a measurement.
{"formula": "CeTe3", "space_group": "Cmcm", "property": "relaxed structure and ground state", "method": {"name": "AM05", "program": "VASP 6.6.1", "in_general": "The crystal is relaxed with density functional theory in VASP, a plane-wave PAW code, using AM05, a GGA functional, with spin. DFT starts from a learned potential's guess (PET-MAD or PET-OMat) where that lies near the starting structure, and from the starting structure too where the guess goes far. A few collinear magnetic orders are tried wherever a moment survives, and the relaxation keeps the starting symmetry unless such an order lowers it. All this is at 0 K, for perfectly ordered crystals, without zero-point energy, spin–orbit coupling, a Hubbard U or long-range dispersion forces. VASP gives the energies, forces and stresses, and our own optimiser moves the atoms and the cell, with the stress corrected for the finite cutoff.", "caveats": ["The ground state's runs didn't search the filling of the open d or f shell, so a state of lower energy, perhaps with a gap, may have been missed."]}, "notes": ["Ce's 4f electrons are in the valence. Functionals often place such levels poorly, and we haven't tested AM05 on them."], "structure": {"cell": {"a": 4.355, "b": 26.201, "c": 4.357}, "sites": [["Ce", "4c", 0, 0.171, 0.25], ["Te", "4c", 0, 0.2949, 0.25], ["Te", "4c", 0, 0.579, 0.25], ["Te", "4c", 0, 0.921, 0.25]], "relaxed_in": "AM05", "starting_structure": "a calculated one from the Materials Project", "before_relaxation": {"space_group": "Cmcm", "cell": {"a": 4.391, "b": 26.255, "c": 4.393}, "sites": [["Ce", "4c", 0, 0.1689, 0.25], ["Te", "4c", 0, 0.2951, 0.25], ["Te", "4c", 0, 0.5741, 0.25], ["Te", "4c", 0, 0.9261, 0.25]]}}, "values": {"volume_Å3_per_atom": 31.07, "density_g_per_cm3": 6.99, "formation_energy_eV_per_atom": -0.961, "band_gap_eV": 0.0, "magnetic_order": "antiferromagnetic", "net_spin_moment_μB_per_formula_unit": 0.0, "largest_atomic_spin_moment_μB": 0.67}, "notes_on_the_results": {"notes": ["Relaxed CeTe₃: space group Cmcm, 8 atoms in the primitive cell, 31.07 Å³ per atom, 6.99 g/cm³", "Neighbours: Ce has 9 Te (4 at 3.21 and 5 at 3.25 Å). Te1 has 5 Ce (4 at 3.21 and 1 at 3.25 Å). Te2 has 4 Te at 3.08 Å and 2 Ce at 3.25 Å. Te3 has 4 Te at 3.08 Å and 2 Ce at 3.25 Å.", "The strongest bonds, judged by their lengths, form layers, and the shortest contact between those is Te–Te at 4.68 Å.", "Formation energy: −0.961 eV per atom, from fcc Ce (space group Fm-3m) and trigonal Te (space group P3_121).", "Magnetism: undecided, since the lowest states are too close to rank with confidence. One has a net moment of 0.7 μB per formula unit, and the results here are for another, which is antiferromagnetic, with no net moment. Spins are parallel out to 4.36 Å, and opposed in all of the Ce–Ce pairs at 5.16 Å and in none at 6.16 Å. The spins form alternating (010) layers, 4.1 to 9.0 Å apart. The pairs that Te bridges at over 140° are Ce–Te–Ce at 6.16 Å (148°), all parallel. The moments within atomic spheres, whose radii are about 0.4 of each atom's shortest bond and so grow with it, are Ce ±0.67 μB.", "This is the lowest state found from ten collinear starts. On the structure relaxed from parallel spins, rougher runs with fewer k-points give the states these energies in meV per Ce, by the share of Ce–Ce pairs that are opposed: none at 4.31 Å, none at 4.40 Å, all at 5.16 Å, none at 6.16 Å and none at 9.20 Å, −0.6; this order (none at 4.31 Å, none at 4.40 Å, all at 5.16 Å, none at 6.16 Å and all at 9.20 Å), −0.5; parallel, 0; none at 4.31 Å, none at 4.40 Å, none at 5.16 Å, none at 6.16 Å and all at 9.20 Å, +0.1; all at 4.31 Å, none at 4.40 Å, half at 5.16 Å, all at 6.16 Å and half at 9.20 Å, +14.0. With each relaxed and with the full k-points, this state lies 0.8 meV per Ce below parallel spins. The list leaves out further states, from +1.0 up.", "Band gap (AM05): none, so it is a metal. The density of states at the Fermi level, averaged over about 0.1 eV, is 1.72 per eV per atom."]}, "run_times": {"this_calculation": ["VASP, AM05 single point, 8 runs (8 atoms, light settings): from 46 s (96 k-points) to 2.1 min (384 k-points, spin-polarised) on 16 vCPUs, summing to 10 min.", "VASP, AM05 single point, 7 runs (spin-polarised, light settings): from 1.9 min (16 atoms, 60 k-points) to 43 min (32 atoms, 96 k-points) on 32 vCPUs, summing to 67 min.", "The learned potential PET-OMat, finite-difference Hessian to precondition DFT's relaxation, 4 runs (8 atoms): 7 to 11 s each on 4 vCPUs (Intel Xeon), summing to 37 s.", "VASP, AM05 relaxation, 4 runs (8 atoms, spin-polarised): from 21 min (243 k-points, 8 steps) to 40 min (243 k-points, 10 steps) on 16 vCPUs, summing to 2.0 h.", "VASP, AM05 single point with band energies (8 atoms, 243 k-points, bands at 114 k-points, spin-polarised): 4.5 min on 16 vCPUs (AMD EPYC).", "Together these used 72 vCPU-hours."]}}